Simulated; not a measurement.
{"formula": "Y2Ru", "space_group": "I4/mmm", "property": "relaxed structure and formation energy", "method": {"name": "r²SCAN+rVV10", "program": "dft", "known_error": "On layered crystals in our tests, it missed measured formation enthalpies by 0.08 eV per atom and volumes by 1.9% on average. Its competing phases and elements may have used any of our builds. Put on one zero, their energies agreed within 0.13 meV per atom in nine of ten, but about one magnetic run in fifty ended in another state."}, "notes": ["A learned potential took the relaxation's first steps, and DFT finished it. No distortion of lower symmetry was looked for, except any that an order of spins or orbitals brings, so the crystal may be unstable against one.", "The hull is built from a list of measured and predicted phases of these elements, in the same method. Most of those were relaxed by a learned potential and then loosely by DFT, which in a few left the potential's cell as it was.", "In our tests the cohesive energies of 22 transition metals missed by 0.4 eV per atom on average, and a compound carries its elements' errors in proportion.", "The states at the Fermi level are averaged over about 0.1 eV."], "structure": {"cell": {"a": 3.394, "c": 12.976}, "sites": [["Y", "4e", 0, 0, 0.3737], ["Ru", "2a", 0, 0, 0]], "relaxed_in": "r²SCAN+rVV10", "before_relaxation": {"source": "a calculated one from the Alexandria database", "space_group": "I4/mmm", "cell": {"a": 3.419, "c": 12.989}, "sites": [["Y", "4e", 0, 0, 0.3729], ["Ru", "2a", 0, 0, 0]]}}, "values": {"formation_energy_eV_per_atom": -0.307, "energy_above_hull_meV_per_atom": 1, "cohesive_energy_eV_per_atom": 5.43, "band_gap_eV": 0.0, "states_at_fermi_level_per_eV_per_atom": 0.39, "unenhanced_sommerfeld_coefficient_mJ_per_K2_per_mol_of_atoms": 0.91, "density_g_per_cm3": 6.19, "volume_Å3_per_atom": 24.92, "magnetic_order": "none", "dimensions_of_bonding": 2, "is_polar": false, "nearest_neighbours_Å": {"Y–Ru": 2.91}, "neighbours": {"Y": "4 Ru at 2.91 Å and 5 Y (1 at 3.28 and 4 at 3.39 Å)", "Ru": "8 Y at 2.91 Å [cube]"}, "shortest_distances_of_other_pairs_Å": {"Ru–Ru": 3.39}, "lowest_mixture_of_other_formulas": [{"formula": "Y5Ru2", "space_group": "C2/c", "share_of_atoms": 0.583, "formation_energy_eV_per_atom": -0.303, "structure_is_from": "the Materials Project"}, {"formula": "Y3Ru2", "space_group": "I4/mmm", "share_of_atoms": 0.417, "formation_energy_eV_per_atom": -0.315, "structure_is_by_analogy": true}], "energy_above_that_mixture_meV_per_atom": 1}, "notes_on_the_results": {"notes": ["The strongest bonds, judged by their lengths, form layers, and the shortest contact between those is Y–Y at 4.01 Å.", "The formation energy is relative to hcp Y (ferromagnetic in r²SCAN+rVV10, unlike the real metal; the moments lower that metal by about 40 meV per Y atom) and hcp Ru.", "Another structure of this formula, one from Alexandria in space group I4/mcm, lies 27 meV per atom above the crystal.", "No lower state came from starting with parallel or opposed spins."]}, "run_times": {"relaxation_and_ground_state": ["The learned potential PET-MAD, first guess at the structure, which DFT may not use (3 atoms): 9 s on 4 vCPUs (Intel Xeon).", "r²SCAN+rVV10 single point, 8 runs: from 5 s (3 atoms, 512 k-points, light settings) to 16 s (6 atoms, 256 k-points, spin-polarised, light settings) on 4 vCPUs (AMD EPYC), summing to 68 s.", "r²SCAN+rVV10 single point (6 atoms, 288 k-points, spin-polarised, light settings): 10 s on 16 vCPUs (AMD EPYC).", "r²SCAN+rVV10 relaxation (3 atoms, 512 k-points, 4 steps): 9 s on 4 vCPUs (AMD EPYC).", "r²SCAN+rVV10 relaxation (3 atoms, 3,087 k-points, 5 steps): 9 s on 16 vCPUs (AMD EPYC).", "r²SCAN+rVV10 single point with band energies (3 atoms, 576 k-points, bands at 255 k-points): 10 s on 4 vCPUs (AMD EPYC).", "Together these used 11 vCPU-minutes."]}}